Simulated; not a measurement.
{"formula": "CaSbF6", "space_group": "R-3", "property": "refractive index and optical absorption", "method": {"name": "r²SCAN by independent particles, moved to HSE06's gap, without excitons, local fields, phonons or spin–orbit coupling", "program": "dft", "known_error": "We have no test on magnets, and in our tests on 54 other crystals with direct gaps over 1.2 eV, it missed the refractive index measured below the gap by 3% on average."}, "notes": ["The onsets share the error of HSE06's gap. We have no test on such magnets, and in our tests on 44 magnetic insulators of 3d metals HSE06 missed the measured gap by 0.7 eV on average.", "The remaining notes are on the crystal's structure and ground state.", "r²SCAN can choose the wrong magnetic order, or give one to a crystal that really has none."], "caution": "Some of these results are doubtful; see the notes after them.", "values": {"refractive_index_at_long_wavelengths": 1.59, "electronic_permittivity": 2.52, "refractive_index_at_589_nm": 1.26, "refractive_index_at_589_nm_by_polarisation": {"across c": 1.26, "along c": 1.25}, "birefringence_at_long_wavelengths": 0.027, "birefringence_at_589_nm": 0.073, "abbe_number": null, "onset_of_direct_absorption_at_1_per_μm_eV": 1.7, "onset_above_band_gap_eV": 0.16, "onset_of_direct_absorption_at_10_per_μm_eV": 1.7, "direct_absorption_at_589_nm_per_μm": 0, "efficiency_of_an_ideal_solar_cell_0.5_μm_thick_by_direct_absorption_percent": 5.8}, "structure": {"cell": {"a": 5.684, "c": 15.035}, "sites": [["Ca", "3a", 0, 0, 0], ["Sb", "3b", 0, 0, 0.5], ["F", "18f", 0.0186, 0.4059, 0.2453]], "relaxed_in": "r²SCAN", "starting_structure": "a calculated one from the Materials Project"}, "ground_state": {"method": "r²SCAN", "program": "dft", "energy_above_hull_meV_per_atom": 155, "magnetic_order": "antiferromagnetic"}, "notes_on_the_results": {"notes": ["Every transition is moved up by 0.92 eV, which makes the least direct gap 1.70 eV, as in HSE06. The band gap in HSE06 is 1.54 eV, and without phonons nothing is absorbed between the two.", "The transition across r²SCAN's least direct gap is weak: its Kane energy 2|p|²/m is 0.17 eV, as a mean over polarisations (0.23 across c and 0.06 along c). No transition at that point up to 3.0 eV higher has a mean Kane energy of 1 eV. But absorption is strong just above that gap, so the transition across the least direct gap doesn't describe the edge.", "Up to 9 eV, the mean ε₂, smoothed by 0.1 eV, has peaks of 3.3 at 6.4 eV and 4.1 at 8.8 eV.", "The mean index rises by 0.8328 from 656 to 486 nm, for an Abbe number of 0.3, which doesn't count, since the crystal absorbs at or near those wavelengths.", "Sunlight (AM1.5G) offers 27.6 mA/cm² above the band gap of 1.54 eV, of which a film 500 nm thick on a mirror, with no reflection at its front, absorbs 5.3 by direct transitions. With only the radiative loss of a perfect absorber with that gap, a film's efficiency would be 5.8%. That is as uncertain as the absorption near the edge.", "The shift exceeds the gap that it corrects, so the strength of the absorption near the edge is uncertain. Where that absorption is strong, the index is uncertain too, even at long wavelengths. In a magnet one shift for all transitions is crude, and those within an ion's own shell, which colour many such crystals, are missing. If p, d or f levels of Sb form a band edge, spin–orbit coupling mixes them, which can brighten a weak or forbidden transition, though not one that parity forbids.", "The order of its spins splits polarisations that the given structure makes alike, so the spread of the onsets is unsure, and the birefringence may owe something to that order.", "The remaining notes are on the crystal's structure and ground state.", "Where a spin is spread over several atoms, as here, the gap in r²SCAN was typically about half of HSE06's in our tests.", "By the formula's charges, its Sb has a partly filled s shell, so in the real crystal those ions may split into two valences, and have no moments. In our tests the lowest forms of BaBiO₃, SrBiO₃ and BiO₂ had two Bi sites and no moments."]}, "run_times": {"this_property": ["HSE06 single point with band energies (16 atoms, 24 k-points, bands at 8 k-points, spin-polarised): 49 s on 16 vCPUs (AMD EPYC).", "r²SCAN single point with independent-particle optics (16 atoms, 200 k-points, 134 bands, k·p interpolation between the k-points, spin-polarised): 91 s on 16 vCPUs (AMD EPYC).", "r²SCAN single point with independent-particle optics (16 atoms, 200 k-points, 1 k-point for the optics, 32 empty bands, spin-polarised): 56 s on 16 vCPUs (AMD EPYC).", "Together these used 52 vCPU-minutes."]}}